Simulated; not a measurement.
{"formula": "Y4Co7Sn6", "space_group": "Im-3m", "property": "altermagnetism and spin splitting", "method": {"name": "r²SCAN", "program": "dft", "known_error": "Its classing of a given order agreed with a second analysis for all 137 antiferromagnets in our tests, so it is as sure as the calculated order and structure."}, "notes": ["The values leave out spin–orbit coupling.", "The remaining notes are on the crystal's structure and ground state.", "r²SCAN puts the magnetic metals Cr, Fe and Co too low in energy beside many of their compounds, so one that has been made can seem unstable, most of all where that element is among its competing phases.", "r²SCAN can give a metal moments that are too large, or that the real one lacks, and can choose the wrong order."], "caution": "The crystal's structure or ground state is in some doubt; see the notes after the results.", "values": {"is_altermagnet": false, "largest_spin_moment_within_a_sphere_μB": 1.65}, "structure": {"cell": {"a": 8.62}, "sites": [["Y", "8c", 0.25, 0.25, 0.25], ["Co", "2a", 0, 0, 0], ["Co", "12d", 0.25, 0, 0.5], ["Sn", "12e", 0.3167, 0, 0]], "relaxed_in": "r²SCAN", "starting_structure": "a guess, made by putting other elements into a known structure and scaling its cell"}, "ground_state": {"method": "r²SCAN", "program": "dft", "energy_above_hull_meV_per_atom": 144, "magnetic_order": "antiferromagnetic"}, "notes_on_the_results": {"notes": ["In the calculated order, spins are opposed in 1/3 of the Co2–Co2 pairs at 3.05 Å and in none at 4.31 Å. An element's sites are numbered as they come in the structure. The real crystal's pattern can be another.", "It isn't an altermagnet, since a translation takes one spin's atoms to the other's, which makes the two spins' bands the same at every k-point. None of the orders that were searched is one.", "The remaining notes are on the crystal's structure and ground state.", "A non-collinear magnetic order, of which none was calculated, is likely to be lower.", "In its magnetic order, a distortion strains the crystal by up to 0.3%, which is averaged out in the structure that is given."]}}